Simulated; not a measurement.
{"formula": "La2PdTe3", "space_group": "Pnma", "property": "orbital make-up of the electronic states", "method": {"name": "r²SCAN+rVV10, with Löwdin's projections of the states", "program": "our DFT code", "known_error": "In our tests on 61 crystals, our DFT code and VASP agreed within 0.05 eV on a centre and 1 point on a share nine times in ten, but another choice of orbitals often changes a share by 10 to 60% of itself, and typically moves a centre by 0.1 eV, or by 0.3 for an early metal's d and 0.7 for a metal's p."}, "notes": ["Our DFT code projects the states on free atoms' orbitals, made orthogonal by Löwdin's method, and our own script averages over energy, so counts and shares are approximate.", "A shell's centre is the mean energy of the middle 80% of its filled states, over all its element's atoms, and its marks are the means around their 10% and 90% points. Its count includes its share of the bonds, so a formally empty shell has one too.", "Energies are from the valence-band top, and states are counted down to −12 eV, or −17 for La 5d, Te 5s and Te 5p. A shell may have gaps between its marks, so its centre is a mean and needn't be a level. Weight in a distant band can pull a mark far out, and the centre too.", "The shares of the highest filled and the lowest empty state are means over any states that are degenerate with them. Those within 0.3 eV can differ, since a flatter band nearby can outweigh that state.", "The rest of the states lies in shells that aren't named, such as most elements' outer s, or in no orbital, as between the atoms. Most metals' empty p shells aren't projected on, so their neighbours' counts and shares take in part of that weight.", "The d shell of La is wide enough to take in part of the neighbours' states, so its weight in the filled states can be too high.", "The f shell of La is empty in the free atom, so its count is mixed in from other states, and its weight in the filled states depends much on the projection.", "r²SCAN puts the empty f levels of La too low, so their share of the lowest empty states can be too high.", "These states are calculated without spin–orbit coupling, which would split Te 5p.", "The remaining notes are on the crystal's structure and ground state.", "Without spin–orbit coupling, a narrow gap in r²SCAN+rVV10 of a compound of Sb, Te, Hg or Tl can be too wide as well as too narrow."], "caution": "The crystal's structure or ground state is in some doubt; see the notes after the results.", "structure": {"cell": {"a": 12.675, "b": 4.507, "c": 12.312}, "sites": [["La", "4c", 0.031, 0.25, 0.1867], ["La", "4c", 0.2002, 0.25, 0.4903], ["Pd", "4c", 0.2866, 0.25, 0.7531], ["Te", "4c", 0.1171, 0.25, 0.9355], ["Te", "4c", 0.2975, 0.25, 0.1841], ["Te", "4c", 0.4575, 0.25, 0.8785]], "relaxed_in": "r²SCAN+rVV10", "starting_structure": "a calculated one from the Alexandria database"}, "values": {"filled_shells": {"La 5d": {"electrons_per_atom": 1.9, "centre_eV": null, "lower_mark_eV": null, "upper_mark_eV": -0.9}, "La 4f": {"electrons_per_atom": 0.2, "centre_eV": -1.82, "lower_mark_eV": -4.5, "upper_mark_eV": -0.5}, "Pd 4d": {"electrons_per_atom": 9.4, "centre_eV": -2.67, "lower_mark_eV": -4.3, "upper_mark_eV": -1.1}, "Te 5s": {"electrons_per_atom": 1.7, "centre_eV": -11.28, "lower_mark_eV": -11.7, "upper_mark_eV": -9.7}, "Te 5p": {"electrons_per_atom": 4.4, "centre_eV": -2.92, "lower_mark_eV": -4.6, "upper_mark_eV": -1.0}}, "shares_within_0.3_eV_of_the_valence_band_top_percent": {"Te 5p": 47, "Pd 4d": 28, "La 5d": 15, "La 4f": 6, "the rest": 3}, "shares_within_0.3_eV_of_the_conduction_band_bottom_percent": {"La 5d": 63, "Pd 4d": 11, "Te 5p": 11, "La 4f": 8, "Te 5s": 1, "the rest": 6}, "shares_of_the_highest_filled_state_percent": {"Te 5p": 48, "Pd 4d": 25, "La 5d": 20, "La 4f": 6, "the rest": 2}, "shares_of_the_lowest_empty_state_percent": {"La 5d": 64, "Pd 4d": 13, "Te 5p": 10, "La 4f": 6, "Te 5s": 1, "the rest": 6}}, "ground_state": {"method": "r²SCAN+rVV10", "program": "our DFT code", "energy_above_hull_meV_per_atom": 0, "magnetic_order": "none"}, "notes_on_the_results": {"notes": ["Part of La 5d lies far down, among the s bands, which pull its lower mark down to −8.8 eV, and can pull its centre too, which comes out at −3.03 eV, so neither is given as a value.", "The remaining notes are on the crystal's structure and ground state.", "The ground state's band edges weren't searched for again with spin–orbit coupling, so its gap with that may be too wide."]}, "run_times": {"this_property": ["Our DFT code, r²SCAN+rVV10 single point with density of states (24 atoms, 63 k-points, 300-point k-mesh for the density of states): 2.9 min on 16 vCPUs (Intel Xeon)."]}}